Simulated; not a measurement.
{"formula": "SmOF", "space_group": "R-3m", "property": "point defect", "of": {"defect": "O vacancy"}, "method": {"name": "DD-RSH-CAM supercell at one k-point, with the atoms held where r²SCAN left them after a search in PBEsol, and corrected for its size", "program": "VASP 6.6.1, with our DFT code for the band gap and the permittivities, and pydefect 0.10.1 for the correction", "known_error": "Seven anion vacancies' levels were 0.2 eV from measured ones on average."}, "notes": ["Charges from +2 to −4 were calculated, in a supercell of 66 atoms whose images lie 10.3 Å apart. There, at one mean-value k-point, away from Γ, VASP relaxed 16 defect structures with PBEsol, and then, with r²SCAN, the best at each charge that the defect held. A relaxation stops, often at its first step in the second functional, once it is predicted to gain under 4 meV more in the first or 8 meV in the second, and that gain is counted. One that runs out of steps may have up to 50 meV left. The size correction (after Kumagai and Oba) uses a static permittivity of 11.7 to 12.7 by axis.", "VASP then ran DD-RSH-CAM on seven of the defect's structures and on the perfect cell, with the atoms held. Those are the states that were stable in r²SCAN or might become so, and the hybrid hasn't tested any other charge. The valence-band top is the perfect cell's highest level, moved by r²SCAN's step from its k-point to the true top, and the gap of 8.0 eV is DD-RSH-CAM's by our DFT code. The 4f electrons of Sm are held in the core, so any band edge, level or trapping that they would bring is left out. DD-RSH-CAM's share of exact exchange falls from 100% at short range to 30% at long range, which is the inverse of the crystal's electronic permittivity, and is half way between at 0.3 Å.", "Each charge's spin was chosen at a k-point that splits degenerate levels, and in PBEsol unless another came close there, so a higher one may be the true one.", "The remaining notes are on the crystal's structure and ground state.", "Sm is calculated as trivalent, with its 4f electrons held in the core, so their moment and levels are left out. Its PAW file is pslibrary's, regenerated with an added f projector that was set by agreement with VASP.", "Sm's empty 4f level may really lie below the conduction band, and narrow the gap.", "The gap in r²SCAN is usually too narrow, unless a real 4f level lies inside it."], "caution": "Some of these results are doubtful; see the notes after them.", "structure": {"cell": {"a": 3.898, "c": 19.401}, "sites": [["Sm", "6c", 0, 0, 0.2419], ["O", "6c", 0, 0, 0.1215], ["F", "6c", 0, 0, 0.3697]], "relaxed_in": "r²SCAN", "starting_structure": "a calculated one from the Materials Project"}, "values": {"host_band_gap_eV": 8.0, "stable_charges": [2, 1, 0, -1, -2], "further_charges_may_be_stable": true, "transition_levels": [{"charges": "+2/+1", "above_valence_band_eV": 5.32, "below_conduction_band_eV": 2.67}, {"charges": "+1/0", "above_valence_band_eV": 5.77, "below_conduction_band_eV": 2.23}, {"charges": "0/-1", "above_valence_band_eV": 6.8, "below_conduction_band_eV": 1.2}, {"charges": "-1/-2", "above_valence_band_eV": 6.92, "below_conduction_band_eV": 1.07}]}, "ground_state": {"method": "r²SCAN", "program": "our DFT code", "energy_above_hull_meV_per_atom": 0, "magnetic_order_without_4f_moments": "none"}, "notes_on_the_results": {"notes": ["The study in r²SCAN has these doubts. A charge more negative than −2 would be unusual for this defect, and isn't counted. With the Fermi level at the valence-band top, F on O's site and a distant vacancy of F together cost 1.0 eV less, so there this vacancy may turn into such a pair. Whether a charge more negative than −2 is stable isn't known, since that turns on an energy that this method can't give. The hybrid ran only on its structures, so a level beside a charge of −3 isn't settled here either.", "As the Fermi level rises through the gap, the defect's charge seems to go from +2 to +1, then 0, then −1, then −2, then −3, then −4. (+2/+1) lies 5.32 eV above the valence-band top and 2.67 eV below the conduction-band bottom. (+1/0) lies 5.77 eV above the valence-band top and 2.23 eV below the conduction-band bottom. (0/−1) lies 6.80 eV above the valence-band top and 1.20 eV below the conduction-band bottom. (−1/−2) lies 6.92 eV above the valence-band top and 1.07 eV below the conduction-band bottom. (−2/−3) isn't settled, and came out 7.34 eV above the valence-band top and 0.66 eV below the conduction-band bottom. (−3/−4) isn't settled, and came out 7.54 eV above the valence-band top and 0.46 eV below the conduction-band bottom.", "Counting from the valence-band top, the study from r²SCAN's energies, in HSE06's gap of 6.2 eV, has (+2/+1) at 3.77 eV; (+1/0) at 4.52 eV; (0/−1) at 5.54 eV; (−1/−2) at 5.71 eV; (−2/−3) at 6.10 eV. That puts (+2/+1) 2.47 eV, (+1/0) 1.72 eV, (0/−1) 0.70 eV, (−1/−2) 0.53 eV and (−2/−3) 0.14 eV below HSE06's conduction-band bottom. Not all of that study's levels are settled.", "At a charge of +2, its 4 nearest Sm (at first 2.33 Å away) move about 0.25 Å outwards, and its 3 nearest F (at first 2.79 Å away) move about 0.4 Å inwards. At a charge of +1, with one unpaired electron and 78% of the atoms' spin on four Sm, its 4 nearest Sm (at first 2.33 Å away) move about 0.1 Å outwards, and its 3 nearest F (at first 2.79 Å away) move about 0.15 Å inwards. At a charge of 0, its 4 nearest Sm (at first 2.33 Å away) move by under 0.05 Å on average, and its 3 nearest F (at first 2.79 Å away) move by under 0.05 Å on average. At a charge of −1, with one unpaired electron and 53% of the atoms' spin on three Sm, its 4 nearest Sm (at first 2.33 Å away) move about 0.05 Å inwards, and its 3 nearest F (at first 2.79 Å away) move by under 0.05 Å on average. At a charge of −2, with two unpaired electrons and 64% of the atoms' spin on four Sm, its 4 nearest Sm (at first 2.33 Å away) move about 0.1 Å inwards, and its 3 nearest F (at first 2.79 Å away) move by under 0.05 Å on average.", "At a charge of +1, DD-RSH-CAM leaves a force of 0.8 eV/Å, net of any in the perfect cell, on an atom, so that state might gain up to some tenths of an eV by relaxing.", "At a charge of −3 or −4 the defect has more electrons than its kind usually holds. The extra electrons may be trapped on the host's atoms beside it, and no run shows whether they would be lower if trapped far away.", "In r²SCAN another spin lay about as low at a charge of −2. The hybrid wasn't run with that spin, so such a charge may be more stable than it seems here.", "The charge −1 is stable by only 0.06 eV, which is within this method's error, so it may not be stable at all. In the study in r²SCAN, the last electron at a charge of −1 and −2 is bound hardly more deeply, if at all, than one that traps itself in the perfect crystal, which gains perhaps 0.60 eV with its self-interaction avoided. So it may belong or pass to the host, and those charges may not be stable. In our tests on nine oxides of Zn, Cd or main-group metals, DD-RSH-CAM's gap was always wider than the measured one, by 0.7 eV on average. So this gap may be too wide, and levels may lie nearer one edge or both than is given."]}, "run_times": {"this_property": ["Our DFT code, r²SCAN DFPT permittivity and Born charges with their ground state (6 atoms, 108 k-points): 32 s on 4 vCPUs (AMD EPYC).", "Our DFT code, RPA@r²SCAN dielectric matrix at one q-point with its ground state (6 atoms, 4 k-points, 764 empty bands, 150 eV screening cutoff): 8 s on 4 vCPUs (Intel Xeon).", "Our DFT code, DD-RSH-CAM single point (6 atoms, 64 k-points): 12 s on 16 vCPUs (Intel Xeon).", "Our DFT code, DD-RSH-CAM's screened stand-in single point with band energies (6 atoms, 64 k-points, bands at 2 k-points): 35 s on 16 vCPUs (Intel Xeon).", "Our DFT code, r²SCAN single point (6 atoms, 108 k-points): 3 s on 4 vCPUs (Intel Xeon 6975P-C).", "Our DFT code, HSE06 single point with band energies (6 atoms, 64 k-points, bands at 2 k-points): 18 s on 16 vCPUs (Intel Xeon).", "Our DFT code, r²SCAN single point with band energies (6 atoms, 256 k-points, bands at 4 k-points): 9 s on 4 vCPUs (Intel Xeon Platinum 8259CL).", "Our DFT code, r²SCAN DFPT Γ-point phonons, permittivity and Born charges with their ground state (6 atoms, 108 k-points): 70 s on 4 vCPUs (AMD EPYC).", "pydefect, finite-size charge corrections, 27 runs: 2 to 3 s each on 4 vCPUs, summing to 65 s.", "Its runs, timed or not, include those on the perfect crystal, and the semilocal search for the defect's structures."]}}